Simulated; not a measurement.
{"formula": "BaNd2ZnS5", "space_group": "I4/mcm", "property": "effective masses", "method": {"name": "r²SCAN without spin–orbit coupling or phonons, as the bare bands' conductivity masses, averaged over each edge's carriers at 300 K", "program": "Our DFT code and BoltzTraP2 26.3.1", "known_error": "We have no test with 4f electrons in the core, and in our tests against HSE06 with spin–orbit coupling, r²SCAN's mean masses were 8% off for the electrons of 12 semiconductors and 13% off for the holes of nine, which were mostly too light."}, "notes": ["A carrier's mass is the harmonic mean over directions.", "The distance to the next band is the least at one k-point, among the states within 0.1 eV of the edge.", "Real 4f levels, which are left out, can lie within the gap, and then take the place of a band edge.", "Coordinates of k are in the reciprocal axes of the conventional cell.", "The remaining notes are on the crystal's structure and ground state.", "Nd is calculated as trivalent, with its 4f electrons held in the core, so their moment and levels are left out. Its PAW file is pslibrary's, regenerated with an added f projector that was set by agreement with VASP.", "The gap in r²SCAN is typically 20 to 30% too narrow, by our tests."], "structure": {"cell": {"a": 7.895, "c": 13.629}, "sites": [["Ba", "4a", 0, 0, 0.25], ["Nd", "8h", 0.1621, 0.6621, 0], ["Zn", "4b", 0, 0.5, 0.25], ["S", "4c", 0, 0, 0], ["S", "16l", 0.1488, 0.6488, 0.3655]], "relaxed_in": "r²SCAN", "starting_structure": "a measured one from the Crystallography Open Database"}, "values": {"electron_mass_mₑ": 0.49, "electron_masses_by_direction_mₑ": {"in the ab plane": 0.38, "along c": 1.2}, "electron_density_of_states_mass_mₑ": 0.53, "effective_density_of_conduction_states_at_300_K_per_cm3": 9.7e+18, "conduction_bottom_at": "zone-boundary point k = (0, 0, 1)", "distance_to_the_next_conduction_band_eV": 0.87, "hole_mass_mₑ": 0.83, "hole_masses_by_direction_mₑ": {"in the ab plane": 0.88, "along c": 0.76}, "hole_density_of_states_mass_mₑ": 0.8, "effective_density_of_valence_states_at_300_K_per_cm3": 1.8e+19, "valence_top_at": "zone-boundary point k = (0, 0, 1)", "distance_to_the_next_valence_band_eV": 0.41}, "ground_state": {"method": "r²SCAN", "program": "our DFT code", "energy_above_hull_meV_per_atom": 14, "magnetic_order_without_4f_moments": "none"}, "run_times": {"this_property": ["Our DFT code, r²SCAN single point with band energies, 2 runs (18 atoms, 3×3×3 k-mesh): 11 s (bands at 3 k-points) and 18 s (bands at 20 k-points) on 4 vCPUs (AMD EPYC).", "Our DFT code, r²SCAN single point with band energies, 4 runs (18 atoms, 3×3×3 k-mesh): from 17 s (bands at 91 k-points) to 25 s (bands at 320 k-points) on 16 vCPUs (AMD EPYC), summing to 86 s.", "BoltzTraP2, band interpolation and Boltzmann transport (18 atoms, 5 bands, 202 irreducible k-points): 7 s on 4 vCPUs (Intel Xeon).", "Together these used 25 vCPU-minutes."]}}